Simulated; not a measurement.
{"formula": "VPtGe", "space_group": "P2_1/m", "property": "orbital make-up of the electronic states", "method": {"name": "r²SCAN, with Löwdin's projections of the states", "program": "our DFT code", "known_error": "In our tests on 61 crystals, our DFT code and VASP agreed within 0.05 eV on a centre and 1 point on a share nine times in ten, but another choice of orbitals often changes a share by 10 to 60% of itself, and typically moves a centre by 0.1 eV, or by 0.3 for an early metal's d and 0.7 for a metal's p."}, "notes": ["Our DFT code projects the states on free atoms' orbitals, made orthogonal by Löwdin's method, and our own script averages over energy, so counts and shares are approximate.", "A shell's centre is the mean energy of the middle 80% of its filled states, over all its element's atoms, and its marks are the means around their 10% and 90% points. Its count includes its share of the bonds, so a formally empty shell has one too.", "Energies are from the Fermi level, and states are counted down to −12 eV, or −17 for V 3d, Ge 4s and Ge 4p. A shell may have gaps between its marks, so its centre is a mean and needn't be a level. Weight in a distant band can pull a mark far out, and the centre too.", "Densities of states are of both spins, and are converged to about 5%, except beside narrow peaks and in dips. Those at the Fermi level are averaged over about 0.1 eV, so beside a steep edge they take in its tail.", "The rest of the states lies in shells that aren't named, such as most elements' outer s, or in no orbital, as between the atoms. Most metals' empty p shells aren't projected on, so their neighbours' counts and shares take in part of that weight.", "These states are calculated without spin–orbit coupling, which would split Pt 5d."], "caution": "The crystal's structure or ground state is in some doubt; see the notes after the results.", "structure": {"cell": {"a": 3.985, "b": 3.52, "c": 6.422, "beta": 100.19}, "sites": [["V", "2e", 0.245, 0.25, 0.4966], ["Pt", "2e", 0.8163, 0.25, 0.8329], ["Ge", "2e", 0.6682, 0.25, 0.1948]], "relaxed_in": "r²SCAN", "starting_structure": "a calculated one from the Alexandria database"}, "values": {"filled_shells": {"V 3d": {"electrons_per_atom": 4.0, "centre_eV": -1.96, "lower_mark_eV": -4.9, "upper_mark_eV": -0.5}, "Pt 5d": {"electrons_per_atom": 8.9, "centre_eV": -4.12, "lower_mark_eV": -6.1, "upper_mark_eV": -2.0}, "Ge 4s": {"electrons_per_atom": 1.4, "centre_eV": -9.64, "lower_mark_eV": -11.6, "upper_mark_eV": -3.5}, "Ge 4p": {"electrons_per_atom": 2.9, "centre_eV": -4.35, "lower_mark_eV": -7.4, "upper_mark_eV": -1.1}}, "states_at_the_fermi_level_per_eV_per_atom": 0.38, "mean_states_per_eV_per_atom_in_ranges_from_the_fermi_level": {"−1.5 to 0 eV": 0.65, "−0.3 to 0 eV": 0.42, "0 to 0.3 eV": 0.29, "0 to 1.5 eV": 0.63}, "shares_at_the_fermi_level_percent": {"V 3d": 57, "Pt 5d": 20, "Ge 4p": 14, "Ge 4s": 2, "the rest": 7}, "states_at_the_fermi_level_per_eV_per_atom_of_its_element": {"V 3d": 0.65, "Pt 5d": 0.23, "Ge 4s": 0.022, "Ge 4p": 0.16}}, "ground_state": {"method": "r²SCAN", "program": "our DFT code", "energy_above_hull_meV_per_atom": 67, "magnetic_order": "antiferromagnetic"}, "notes_on_the_results": {"notes": ["Within 1.5 eV of the Fermi level the density of states, per eV and atom and averaged over about 0.1 eV, is highest (1.15) at +1.45 eV. Within 1.5 eV of the Fermi level it is lowest (0.27) at +0.20 eV.", "The remaining notes are on the crystal's structure and ground state.", "The crystal lies 67 meV per atom above another structure of this formula, one built by analogy with a form of NbPtGe, in space group Pnma.", "Only some starts reach its moments, and DFT often gives such a metal moments that the real one lacks, so this one's may not be real."]}, "run_times": {"this_property": ["Our DFT code, r²SCAN single point with density of states (6 atoms, 540 k-points, 3,553-point k-mesh for the density of states, spin-polarised): 94 s on 16 vCPUs (AMD EPYC)."]}}